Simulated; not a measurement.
{"material": "amorphous Ge₂₉Si₉Te₄₇.₇Se₁₄.₃", "family": "chalcogenide glasses", "design": {"Ge": 29, "As": 0, "Sb": 0, "Si": 9, "Ga": 0, "chalcogens": {"Te": 77, "Se": 23}}, "nominal_atomic_percent": {"Ge": 29, "Si": 9, "Te": 47.74, "Se": 14.26}, "method": "A learned potential (a NEP fitted to r²SCAN-D3) cooled 16 melts of about 400 atoms from 1400 K at 0.5 K/ps in LAMMPS. The melts were cooled under 0.1 GPa, which was then released. The densities and neighbours are the potential's, at 300 K, over the 16 that stayed amorphous. The mean coordination counts an atom's neighbours, which lie within 1.18 times the sum of the covalent radii. The neighbours are counted in the same way. The rest are means over small cells, which the potential quenched faster. r²SCAN-D3 in the DFT code relaxed the atoms without spin, in a cell whose volume the potential had set, and HSE06 was run on the result. A gap lies between a cell's highest filled and lowest empty levels at Γ. The gap without tail states leaves about four orbitals per hundred atoms out of each band. The formation energy is from the elements' crystals, with no correction. The quench is many orders of magnitude faster than any real melt's, and the glass has no hydrogen or pores, so a deposited film may be denser or lighter. This composition may crystallise or unmix when it is really melted. In tests r²SCAN-D3 lowered the potential's resting cells by 20 to 75 meV/atom, so the potential's structures are approximate.", "check_against_measurements": {"summary": "This method's density was compared with 44 bulk chalcogenide glasses. It was 5% low on average and 12% low at worst, and a change between any two was off by 4.4% (root mean square). Between like glasses of one series it did no better than keeping the volume of an atom constant. The error follows the composition, for a reason that is unchecked. Ge–As–Se glasses with at most 25% Ge and at least 60% Se were 6 to 10% too light and GeS₂ 12%, while selenides with 33 to 40% Ge were within 2%, glasses with Ga within about 3%, and tellurides 0 to 5% too light. The number density is the same quantity over the known mean mass, so it has the same errors. No deposited film was compared, and nor was any gap, formation energy or coordination number.", "properties": {"density": {"bar": "met", "least_change_taken_as_resolved": "13%"}, "number density": {"bar": "met", "least_change_taken_as_resolved": "13%"}}}, "density_g_per_cm3": {"mean": 4.8, "standard_error": 0.014}, "atoms_per_nm3": {"mean": 30.186, "standard_error": 0.088}, "mean_coordination": {"mean": 2.813, "standard_error": 0.005}, "formation_energy_ev_per_atom": {"mean": -0.026, "standard_error": 0.005}, "r2scan_gap_ev": {"mean": 0.459, "standard_error": 0.106}, "r2scan_gap_without_tail_states_ev": {"mean": 1.118, "standard_error": 0.039}, "hse06_gap_ev": {"mean": 0.688, "standard_error": 0.149}, "hse06_gap_without_tail_states_ev": {"mean": 1.471, "standard_error": 0.048}, "each_glass_density_g_per_cm3": [4.727, 4.721, 4.775, 4.829, 4.793, 4.918, 4.754, 4.769, 4.846, 4.81, 4.719, 4.871, 4.829, 4.846, 4.795, 4.805], "neighbours": {"Ge": {"Ge": {"number": 0.498, "distance_angstrom": 2.563}, "Si": {"number": 0.025, "distance_angstrom": 2.445}, "Se": {"number": 0.474, "distance_angstrom": 2.468}, "Te": {"number": 2.731, "distance_angstrom": 2.708}}, "Si": {"Ge": {"number": 0.08, "distance_angstrom": 2.445}, "Si": {"number": 0.097, "distance_angstrom": 2.362}, "Se": {"number": 1.708, "distance_angstrom": 2.294}, "Te": {"number": 2.115, "distance_angstrom": 2.537}}, "Se": {"Ge": {"number": 0.964, "distance_angstrom": 2.468}, "Si": {"number": 1.079, "distance_angstrom": 2.294}, "Te": {"number": 0.012, "distance_angstrom": 2.706}}, "Te": {"Ge": {"number": 1.659, "distance_angstrom": 2.708}, "Si": {"number": 0.399, "distance_angstrom": 2.537}, "Se": {"number": 0.004, "distance_angstrom": 2.706}, "Te": {"number": 0.2, "distance_angstrom": 2.859}}}, "small_cells": {"asked": 6, "relaxed": 6, "with_hse06": 6, "whose_relaxation_ended_early": 0, "with_crystalline_order": 0}, "run_times": ["a learned potential's quench at 0.5 K/ps in LAMMPS, 4 melts to a run, 4 runs (400 atoms): 4,224 to 4,235 s each on 4 vCPUs (AMD EPYC).", "a learned potential's quench of 6 small cells in LAMMPS (79 atoms): 141 s on 4 vCPUs (AMD EPYC).", "r²SCAN-D3 relaxation, 6 runs (78 to 80 atoms): 131 to 231 s each on 16 vCPUs (AMD EPYC, Intel Xeon).", "r²SCAN-D3 single point, 6 runs (78 to 80 atoms): 9 to 14 s each on 16 vCPUs (AMD EPYC, Intel Xeon).", "HSE06 single point, 6 runs (78 to 80 atoms): 26 to 69 s each on 16 vCPUs (AMD EPYC, Intel Xeon)."]}